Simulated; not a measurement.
{"formula": "Cs3In3(PO4)4", "space_group": "C2/c", "property": "refractive index and optical absorption", "method": {"name": "r²SCAN by independent particles, moved to HSE06's gap, without excitons, local fields, phonons or spin–orbit coupling", "program": "dft", "known_error": "In our tests on 54 crystals with direct gaps over 1.2 eV, it missed the refractive index measured below the gap by 3% on average, while Abbe numbers were about a quarter too high, and absorption near the edge was often only half the measured."}, "notes": ["The remaining notes are on the crystal's structure and ground state.", "The gap in r²SCAN is typically 20 to 30% too narrow, by our tests."], "structure": {"cell": {"a": 16.485, "b": 10.112, "c": 9.997, "beta": 91.5}, "sites": [["Cs", "4c", 0.25, 0.25, 0], ["Cs", "8f", 0.1134, 0.0561, 0.6855], ["In", "4e", 0, 0.5842, 0.25], ["In", "8f", 0.1465, 0.3187, 0.3312], ["P", "8f", 0.0108, 0.2855, 0.0613], ["P", "8f", 0.1993, 0.4153, 0.6447], ["O", "8f", 0.0293, 0.4174, 0.3857], ["O", "8f", 0.0379, 0.2927, 0.916], ["O", "8f", 0.0598, 0.185, 0.4263], ["O", "8f", 0.085, 0.2488, 0.1485], ["O", "8f", 0.1164, 0.3633, 0.6841], ["O", "8f", 0.208, 0.419, 0.4915], ["O", "8f", 0.2127, 0.4452, 0.2031], ["O", "8f", 0.2337, 0.1738, 0.2939]], "relaxed_in": "r²SCAN", "starting_structure": "a measured one from the Crystallography Open Database"}, "values": {"refractive_index_at_long_wavelengths": 1.64, "electronic_permittivity": 2.68, "refractive_index_at_589_nm": 1.65, "refractive_index_at_589_nm_by_polarisation": {"along b": 1.64, "at 27° from c": 1.65, "at 26° from a": 1.67}, "birefringence_at_long_wavelengths": 0.02, "birefringence_at_589_nm": 0.021, "abbe_number": 64, "onset_of_direct_absorption_at_1_per_μm_eV": 6.23, "onset_above_band_gap_eV": 1.04, "onset_of_direct_absorption_at_10_per_μm_eV": 6.97, "direct_absorption_at_589_nm_per_μm": 0, "efficiency_of_an_ideal_solar_cell_0.5_μm_thick_by_direct_absorption_percent": 0.0}, "ground_state": {"method": "r²SCAN", "program": "dft", "energy_above_hull_meV_per_atom": 0, "magnetic_order": "none"}, "notes_on_the_results": {"notes": ["Every transition is moved up by 1.15 eV, which makes the least direct gap 5.21 eV, as in HSE06. The band gap in HSE06 is 5.19 eV, and without phonons nothing is absorbed between the two.", "The transition across r²SCAN's least direct gap, at Γ, is forbidden or nearly so: its Kane energy 2|p|²/m is under 0.01 eV. The first transition at that point whose mean Kane energy is 1 eV or more lies 1.30 eV higher.", "Direct absorption that is under 1 per μm, but can still matter in a thick piece, begins at the least direct gap of 5.21 eV.", "Some polarisation reaches 1 per μm at 6.16 eV, and at 6.53 eV all of them do, a spread of 0.37 eV. The first polarisation lies along b and the last at 16° from a, 90° apart. In between, the strongest absorption falls back to 1.2 per μm, at 6.32 eV.", "Up to 12 eV, the mean ε₂, smoothed by 0.1 eV, has a peak of 1.4 at 7.6 eV.", "The onsets share the error of HSE06's gap. In our tests on crystals other than halides to which it gave 4 to 6 eV, HSE06 missed 14 measured band gaps by 0.4 eV on average, nearly always too narrow, and 28 edges of absorption by as much, either way."]}, "run_times": {"this_property": ["HSE06 single point with band energies (52 atoms, 9 k-points, bands at 5 k-points): 36 s on 32 vCPUs (AMD EPYC).", "r²SCAN single point with independent-particle optics (52 atoms, 24 k-points, 12-point k-mesh for the optics, 352 bands, k·p interpolation between the k-points): 54 s on 16 vCPUs (AMD EPYC).", "r²SCAN single point with independent-particle optics (52 atoms, 24 k-points, 1 k-point for the optics, 94 empty bands): 31 s on 16 vCPUs (AMD EPYC).", "Together these used 42 vCPU-minutes."]}}